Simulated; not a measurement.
{"formula": "Si2BAs", "space_group": "I-42d", "property": "electric field gradients and quadrupole couplings", "method": {"name": "r²SCAN", "program": "dft", "known_error": "In our tests on 74 crystals, 83 quadrupole couplings of various elements lay typically 10% from the measured ones, and within 25% four times in five, though small ones can be far off."}, "notes": ["The gradients are for atoms at rest. Vzz is the tensor's principal value of largest size. A coupling is the size of eQVzz/h, for the isotope's tabulated quadrupole moment Q (Stone, IAEA, INDC(NDS)-0833, 2021)."], "caution": "The crystal's structure or ground state is in some doubt; see the notes after the results.", "values": {"sites": {"Si": {"Vzz_1e21_V_per_m2": -7.2, "asymmetry": 0.55}, "B": {"Vzz_1e21_V_per_m2": 0.051, "asymmetry": 0.0, "isotope": "11B", "quadrupole_coupling_size_MHz": 0.05, "highest_NQR_line_MHz": 0.025}, "As": {"Vzz_1e21_V_per_m2": -1.66, "asymmetry": 0.0, "Vzz_axis": "along c", "isotope": "75As", "quadrupole_coupling_size_MHz": 12.5, "highest_NQR_line_MHz": 6.23}}}, "structure": {"cell": {"a": 5.085, "c": 10.044}, "sites": [["Si", "8d", 0.188, 0.25, 0.125], ["B", "4a", 0, 0, 0], ["As", "4b", 0, 0, 0.5]], "relaxed_in": "r²SCAN", "starting_structure": "a calculated one from the Alexandria database"}, "ground_state": {"method": "r²SCAN", "program": "dft", "energy_above_hull_meV_per_atom": 20, "magnetic_order": "none"}, "notes_on_the_results": {"notes": ["By Löwdin's projections, As's p orbital along the axis of Vzz holds 1.21 electrons, and the two across it 1.18 each on average. These counts move charge from anions to cations, so they compare only between sites with like neighbours, and to about 0.03 electron. So small an imbalance says little about the gradient.", "The remaining notes are on the crystal's structure and ground state.", "In r²SCAN, a gap as narrow as this crystal's is often half the real one, or less."]}, "run_times": {"this_property": ["r²SCAN single point with electric field gradients (8 atoms, 288 k-points): 7 s on 4 vCPUs (Intel Xeon).", "r²SCAN single point (8 atoms, 288 k-points): 8 s on 4 vCPUs (Intel Xeon).", "Together these used 60 vCPU-seconds."]}}